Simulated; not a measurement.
{"formula": "Rh8Pt2Sn", "space_group": "C2/m", "property": "band gap", "method": {"name": "HSE06, without phonons or spin–orbit coupling", "program": "dft", "known_error": "In our tests HSE06 closed several narrow gaps, of up to 0.3 eV, and an optical one of 0.75 eV. A zero can also be false where the real crystal has a lower symmetry."}, "values": {"band_gap_eV": 0.0, "band_gap_with_spin_orbit_eV": null}, "structure": {"cell": {"a": 13.925, "b": 3.877, "c": 6.117, "beta": 105.19}, "sites": [["Rh", "4i", 0.0905, 0, 0.4561], ["Rh", "4i", 0.183, 0, 0.9128], ["Rh", "4i", 0.362, 0, 0.8154], ["Rh", "4i", 0.4554, 0, 0.279], ["Pt", "4i", 0.2751, 0, 0.3616], ["Sn", "2a", 0, 0, 0]], "relaxed_in": "r²SCAN", "starting_structure": "a calculated one from the Alexandria database"}, "ground_state": {"method": "r²SCAN", "program": "dft", "energy_above_hull_meV_per_atom": 34, "band_gap_eV": 0.0, "band_gap_with_spin_orbit_eV": 0.0, "magnetic_order": "none"}, "notes_on_the_results": {"notes": ["HSE06 with spin–orbit coupling wasn't run, since so plain a metal would have no gap with it either."]}, "run_times": {"this_property": ["HSE06 single point with band energies (11 atoms, 135 k-points, bands at 17 k-points): 68 s on 16 vCPUs (Intel Xeon)."]}}